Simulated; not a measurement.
{"formula": "V4WMn3", "space_group": "P4/mmm", "property": "Bader charges", "method": {"name": "r²SCAN, with Bader's analysis of the density", "program": "our DFT code", "known_error": "In our tests on over 100 crystals, our DFT code's and VASP's mean charges of an element differed by 0.01 e in the median, and by about 0.3 e at most, in perchlorates, where our DFT code's match a calculation with all the electrons."}, "notes": ["Sites are numbered by element in the order of the structure's list, and are given only where an element's atoms differ by 0.05 e or more.", "A Bader charge is not an oxidation state: in a salt it's usually smaller, and in an alloy it also counts how the atoms share the space.", "Our own script averages the atoms' charges, and gives any maximum of the density on a bond between two like atoms of a non-metal or metalloid to those atoms.", "Electrons between the atoms, as in an electride, count as an atom's unless the density has a maximum there.", "The values leave out spin–orbit coupling.", "The remaining notes are on the crystal's structure and ground state.", "r²SCAN can give a metal moments that are too large, or that the real one lacks, and can choose the wrong order.", "r²SCAN's large moments on V made several metals' volumes over 5% too large in our tests."], "values": {"mean_charges_e": {"V": 0.63, "W": -0.87, "Mn": -0.55}, "charges_of_unlike_sites_e": {"V1": 0.68, "V2": 0.58}, "mean_basin_volumes_Å3": {"V": 11.3, "W": 18.9, "Mn": 14.9}}, "structure": {"cell": {"a": 3.01, "c": 11.98}, "sites": [["V", "2g", 0, 0, 0.1286], ["V", "2g", 0, 0, 0.3761], ["W", "1c", 0.5, 0.5, 0], ["Mn", "1d", 0.5, 0.5, 0.5], ["Mn", "2h", 0.5, 0.5, 0.2552]], "relaxed_in": "r²SCAN", "starting_structure": "a calculated one from the Alexandria database"}, "ground_state": {"method": "r²SCAN", "program": "our DFT code", "energy_above_hull_meV_per_atom": 23, "magnetic_order": "antiferromagnetic"}, "run_times": {"this_property": ["Our DFT code, r²SCAN single point with Bader charges (16 atoms, 512 k-points, spin-polarised): 34 s on 16 vCPUs (AMD EPYC)."]}}